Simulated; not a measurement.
{"series": "H that takes the H off one passivated site (at H164, a dangling bond on Si, backed by two C and one N) in a stack of nitrided SiO₂ on 4H-SiC(11-20), by that H", "what_changes": "that H", "about": "These values are gathered from the members' own records, and the series may have further members that aren't given here. A pair of members is compared in the methods that have both. The methods disagree on it if two put it in opposite orders, each by more than any stated margin, and it's otherwise too close to tell if one is within that margin. Signs are counted likewise. A percentage is null where the mean size is within the margin. Agreement between methods doesn't show that they're right.", "quantities": [{"quantity": "the barrier from the start, in eV", "methods_and_checks": ["Plane-wave PAW DFT, with waves that fade out about a cutoff of 510 eV and end at 561, the one k-point (¼, ¼, ¼) and 0.01 eV of Gaussian smearing. A learned potential proposed each route, and r²SCAN and HSE06 each relaxed its ends and its elastic band, unless a member's note says otherwise. The other hybrids are single points on HSE06's path, and the other functionals on r²SCAN's. Each member has its own lowest route, so the partner atoms can differ, as well as what the series changes. A route has a start and an end. Each is this route's own local minimum, with the reactants or the products side by side, and their lowest form can lie well under it. A site alone was relaxed once from the clean stack's structure, with no search for lower forms. Against 10 measured activation energies of H₂'s reaction with dangling bonds and of the H's loss, with zero-point terms, HSE06 was 0.35 eV off on average (16% of their size). That missed our marks, but beat predicting no change between like cases. The others' mean misses were: HISS 0.36 eV (17%), r²SCAN 0.39 eV (18%). At the Si and Ge of a channel, its barriers counted from H₂ in the gas were on average 0.33 eV too low (21%), and its energies to free an H atom 0.48 eV too high (18%). Some of the measured barriers count from H₂ dissolved in the oxide, which could move that first error by 0.1 eV (6%) either way. Those are all in Si, SiGe, SiC or SiO₂, and no other material's, passivant's or step's energy was checked."], "members": [{"member": "H in a bond of the channel, with the charge +1", "note": "The step is Si–H + H in a bond of the channel → bare Si + H₂, in a cell of charge +1. In HSE06 and r²SCAN H253 starts on C8 alone, and not midway in a bond. The two paths differ in whether C8–Si21 changes, so some of the functionals' spread may come from that.", "HSE06": 0.95, "HISS": 1.06, "r²SCAN": 0.94}, {"member": "H in a bond of the channel, with the charge −1", "note": "The step is Si–H + H in a bond of the channel → bare Si + H₂, in a cell of charge −1. In HSE06 and r²SCAN H253 starts on Si11 alone, and not midway in a bond.", "HSE06": 1.56, "HISS": 1.73, "r²SCAN": 1.53}, {"member": "a proton on an anion", "note": "The step is Si–H + H on an anion → bare Si + H₂, in a cell of charge +1. In r²SCAN another route's start, with the reactants placed otherwise, lies 1.39 eV under this one's, so the barrier from there is that much higher.", "HSE06": 0.64, "HISS": 0.79, "r²SCAN": 0.5}], "agreement": {"margin": 0.05, "all methods": {"on_each_member's_sign": {"agree": 3, "disagree": 0}, "on_each_pair's_order": {"agree": 3, "disagree": 0}}, "HISS against HSE06": {"on_each_member's_sign": {"agree": 3, "disagree": 0}, "on_each_pair's_order": {"agree": 3, "disagree": 0}, "mean_difference": 0.143, "mean_absolute_difference_as_percent_of_the_mean_size": 13.7, "mean_absolute_difference_in_changes_between_members_as_percent_of_their_mean_size": 6.5}, "r²SCAN against HSE06": {"on_each_member's_sign": {"agree": 3, "disagree": 0}, "on_each_pair's_order": {"agree": 3, "disagree": 0}, "mean_difference": -0.06, "mean_absolute_difference_as_percent_of_the_mean_size": 5.7, "mean_absolute_difference_in_changes_between_members_as_percent_of_their_mean_size": 14.1}}}, {"quantity": "the reverse barrier, in eV", "methods_and_checks": ["Plane-wave PAW DFT, with waves that fade out about a cutoff of 510 eV and end at 561, the one k-point (¼, ¼, ¼) and 0.01 eV of Gaussian smearing. A learned potential proposed each route, and r²SCAN and HSE06 each relaxed its ends and its elastic band, unless a member's note says otherwise. The other hybrids are single points on HSE06's path, and the other functionals on r²SCAN's. Each member has its own lowest route, so the partner atoms can differ, as well as what the series changes. A route has a start and an end. Each is this route's own local minimum, with the reactants or the products side by side, and their lowest form can lie well under it. A site alone was relaxed once from the clean stack's structure, with no search for lower forms. Against 10 measured activation energies of H₂'s reaction with dangling bonds and of the H's loss, with zero-point terms, HSE06 was 0.35 eV off on average (16% of their size). That missed our marks, but beat predicting no change between like cases. The others' mean misses were: HISS 0.36 eV (17%), r²SCAN 0.39 eV (18%). At the Si and Ge of a channel, its barriers counted from H₂ in the gas were on average 0.33 eV too low (21%), and its energies to free an H atom 0.48 eV too high (18%). Some of the measured barriers count from H₂ dissolved in the oxide, which could move that first error by 0.1 eV (6%) either way. Those are all in Si, SiGe, SiC or SiO₂, and no other material's, passivant's or step's energy was checked."], "members": [{"member": "H in a bond of the channel, with the charge +1", "note": "The step is Si–H + H in a bond of the channel → bare Si + H₂, in a cell of charge +1. In HSE06 and r²SCAN H253 starts on C8 alone, and not midway in a bond. The two paths differ in whether C8–Si21 changes, so some of the functionals' spread may come from that.", "HSE06": 1.05, "HISS": 1.12, "r²SCAN": 1.02}, {"member": "H in a bond of the channel, with the charge −1", "note": "The step is Si–H + H in a bond of the channel → bare Si + H₂, in a cell of charge −1. In HSE06 and r²SCAN H253 starts on Si11 alone, and not midway in a bond.", "HSE06": 0.52, "HISS": 0.65, "r²SCAN": 0.52}, {"member": "a proton on an anion", "note": "The step is Si–H + H on an anion → bare Si + H₂, in a cell of charge +1. In r²SCAN another route's start, with the reactants placed otherwise, lies 1.39 eV under this one's, so the barrier from there is that much higher.", "HSE06": 0.36, "HISS": 0.46, "r²SCAN": 0.31}], "agreement": {"margin": 0.05, "all methods": {"on_each_member's_sign": {"agree": 3, "disagree": 0}, "on_each_pair's_order": {"agree": 3, "disagree": 0}}, "HISS against HSE06": {"on_each_member's_sign": {"agree": 3, "disagree": 0}, "on_each_pair's_order": {"agree": 3, "disagree": 0}, "mean_difference": 0.1, "mean_absolute_difference_as_percent_of_the_mean_size": 15.5, "mean_absolute_difference_in_changes_between_members_as_percent_of_their_mean_size": 8.7}, "r²SCAN against HSE06": {"on_each_member's_sign": {"agree": 3, "disagree": 0}, "on_each_pair's_order": {"agree": 3, "disagree": 0}, "mean_difference": -0.0267, "mean_absolute_difference_as_percent_of_the_mean_size": 4.1, "mean_absolute_difference_in_changes_between_members_as_percent_of_their_mean_size": 7.2}}}, {"quantity": "the reaction energy, in eV", "methods_and_checks": ["Plane-wave PAW DFT, with waves that fade out about a cutoff of 510 eV and end at 561, the one k-point (¼, ¼, ¼) and 0.01 eV of Gaussian smearing. A learned potential proposed each route, and r²SCAN and HSE06 each relaxed its ends and its elastic band, unless a member's note says otherwise. The other hybrids are single points on HSE06's path, and the other functionals on r²SCAN's. Each member has its own lowest route, so the partner atoms can differ, as well as what the series changes. A route has a start and an end. Each is this route's own local minimum, with the reactants or the products side by side, and their lowest form can lie well under it. A site alone was relaxed once from the clean stack's structure, with no search for lower forms. Against 10 measured activation energies of H₂'s reaction with dangling bonds and of the H's loss, with zero-point terms, HSE06 was 0.35 eV off on average (16% of their size). That missed our marks, but beat predicting no change between like cases. The others' mean misses were: HISS 0.36 eV (17%), r²SCAN 0.39 eV (18%). At the Si and Ge of a channel, its barriers counted from H₂ in the gas were on average 0.33 eV too low (21%), and its energies to free an H atom 0.48 eV too high (18%). Some of the measured barriers count from H₂ dissolved in the oxide, which could move that first error by 0.1 eV (6%) either way. Those are all in Si, SiGe, SiC or SiO₂, and no other material's, passivant's or step's energy was checked."], "members": [{"member": "H in a bond of the channel, with the charge +1", "note": "The step is Si–H + H in a bond of the channel → bare Si + H₂, in a cell of charge +1. In HSE06 and r²SCAN H253 starts on C8 alone, and not midway in a bond. The two paths differ in whether C8–Si21 changes, so some of the functionals' spread may come from that.", "HSE06": -0.1, "HISS": -0.07, "r²SCAN": -0.09}, {"member": "H in a bond of the channel, with the charge −1", "note": "The step is Si–H + H in a bond of the channel → bare Si + H₂, in a cell of charge −1. In HSE06 and r²SCAN H253 starts on Si11 alone, and not midway in a bond.", "HSE06": 1.05, "HISS": 1.08, "r²SCAN": 1.01}, {"member": "a proton on an anion", "note": "The step is Si–H + H on an anion → bare Si + H₂, in a cell of charge +1. In r²SCAN another route's start, with the reactants placed otherwise, lies 1.39 eV under this one's, so the barrier from there is that much higher.", "HSE06": 0.28, "HISS": 0.33, "r²SCAN": 0.19}], "agreement": {"margin": 0.05, "all methods": {"on_each_member's_sign": {"agree": 3, "disagree": 0}, "on_each_pair's_order": {"agree": 3, "disagree": 0}}, "HISS against HSE06": {"on_each_member's_sign": {"agree": 3, "disagree": 0}, "on_each_pair's_order": {"agree": 3, "disagree": 0}, "mean_difference": 0.0367, "mean_absolute_difference_as_percent_of_the_mean_size": 7.7, "mean_absolute_difference_in_changes_between_members_as_percent_of_their_mean_size": 1.7}, "r²SCAN against HSE06": {"on_each_member's_sign": {"agree": 3, "disagree": 0}, "on_each_pair's_order": {"agree": 3, "disagree": 0}, "mean_difference": -0.04, "mean_absolute_difference_as_percent_of_the_mean_size": 9.8, "mean_absolute_difference_in_changes_between_members_as_percent_of_their_mean_size": 8.7}}}]}